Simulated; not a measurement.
{"series": "the vacancy at site 229 in a stack of SiO₂ on Si(110), and in stacks of the same bonding, by the channel's share of Ge", "what_changes": "the channel's share of Ge", "about": "These values are gathered from the members' own records, and the series may have further members that aren't given here. A pair of members is compared in the methods that have both. The methods disagree on it if two put it in opposite orders, each by more than any stated margin, and it's otherwise too close to tell if one is within that margin. Signs are counted likewise. A percentage is null where the mean size is within the margin. Agreement between methods doesn't show that they're right.", "quantities": [{"quantity": "the formation energy of charge 0, in eV, with atoms exchanged with their elements", "methods_and_checks": ["Plane-wave PAW DFT, with waves that fade out about a cutoff of 510 eV and end at 561, the one k-point (¼, ¼, ¼) and 0.01 eV of Gaussian smearing. The meta-GGA r²SCAN and the screened hybrid HSE06 each relaxed all the atoms, at a fixed lattice. Each cell is a periodic stack of 200 to 350 atoms or so, and a charge's images are corrected for in a model of layered dielectrics. Each charge has the lowest form that a search found near that site with the charge kept at the defect. Where a level lies outside the stack's gap, one of its charges is only metastable, and may lie several eV over a form that gives its carrier to the bands. A layer's band edges are calculated apart, in the same functional on a k-mesh, and lined up by the potential at its inner atoms. They are the bulk material's, and lack a thin layer's confinement, though a monolayer's are those of the lone sheet. A crystal's have r²SCAN's shift from spin–orbit coupling, which nothing else has, and a glass's lie in the tails of its bands. Against 10 measured levels of dangling bonds at Si and SiC under SiO₂, HSE06 was 0.58 eV off on average (28% of the gap). That failed our check, as it did no better between like cases than predicting no change. On Si its +1/0 levels were on average 0.31 eV too low (28%), and its 0/−1 levels 0.13 eV too high (12%). On SiC those of a C adatom over a second-layer C, which may not be the measured centre, were 2.01 eV too high (62%). Against 46 measured levels of main-group defects in bulk crystals, placed in the middle of such stacks' channels, HSE06 gave a value for 43, and was 0.13 eV off on average (7% of the gap). That missed our marks, but beat predicting no change between like cases. Against 24 measured levels of transition metals placed likewise, HSE06 was 0.18 eV off on average (13% of the gap). That passed our check. Against 9 measured levels in insulators, which are less surely assigned, HSE06 gave a value for 7, and was 0.54 eV off on average (8% of the insulator's calculated gap), mostly too low. That missed our marks, but beat predicting no change between like cases. Against 36 measured valence offsets at insulators, HSE06 was 0.73 eV off on average (36% of their size), mostly too low. That missed our marks, but beat predicting no change between like cases. HSE06's isotropic hyperfine couplings were a median of 22% from 9 measured ones. That missed our marks, but beat predicting no change between like cases."], "members": [{"member": "0%: a vacancy of O, 3.5 Å into the amorphous SiO₂ from interface 1, Si(110) under SiO₂ (at O229, which was bonded to two Si), from the valence edge of Si", "note": "A cell of twice the area moves HSE06's energy of charge +2 by -0.28 eV, so the values aren't converged to better than that.", "HSE06": 5.65, "HISS": 6.08, "r²SCAN": 5.84}, {"member": "25%: a vacancy of O, 3.5 Å into the amorphous SiO₂ from interface 1, strained Si₀.₇₅Ge₀.₂₅(110) under SiO₂ (at O229, which was bonded to two Si), from the valence edge of Si₀.₇₅Ge₀.₂₅", "HSE06": 5.66, "HISS": 6.09, "r²SCAN": 5.84}], "agreement": {"margin": 0.05, "all methods": {"on_each_member's_sign": {"agree": 2, "disagree": 0}, "on_each_pair's_order": {"agree": 0, "disagree": 0, "too_close_to_tell": 1}}, "HISS against HSE06": {"on_each_member's_sign": {"agree": 2, "disagree": 0}, "on_each_pair's_order": {"agree": 0, "disagree": 0, "too_close_to_tell": 1}, "mean_difference": 0.43, "mean_absolute_difference_as_percent_of_the_mean_size": 7.6, "mean_absolute_difference_in_changes_between_members_as_percent_of_their_mean_size": null}, "r²SCAN against HSE06": {"on_each_member's_sign": {"agree": 2, "disagree": 0}, "on_each_pair's_order": {"agree": 0, "disagree": 0, "too_close_to_tell": 1}, "mean_difference": 0.185, "mean_absolute_difference_as_percent_of_the_mean_size": 3.3, "mean_absolute_difference_in_changes_between_members_as_percent_of_their_mean_size": null}}}]}